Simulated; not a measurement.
{"formula": "YAu2InGa", "space_group": "P4/nmm", "property": "optical response and colour of a metal", "method": {"name": "r²SCAN", "program": "dft", "known_error": "In our tests on 21 metals, its reflectance near 633 nm missed the measured one by 4 percentage points in the median, but by 19 to 28 in copper, TiN and AuAl₂, and in an earlier test by 38 in VN."}, "notes": ["The spectrum is that of independent particles, without local fields or spin–orbit coupling. The free electrons' damping isn't calculated, but taken as 0.1 eV. The transitions between bands are smeared by 0.1 eV, and their lifetimes, which would smooth peaks and dips, are left out.", "A reflectance is a flat surface's at normal incidence, and the colour is that of its mirror reflection in daylight. They and ε are means over polarisations. The film is free-standing and has that mean ε, and the sunlight is AM1.5G. The sphere is far smaller than the wavelength, and a value for a range is a mean over photon energy. The dip is the lowest clear local minimum from 390 to 750 nm, and its place is only rough.", "r²SCAN puts the filled d bands of Au too high, so any transitions from them begin too low, in a true metal by some tenths of an eV.", "The lowest plasmon is taken as the first energy at which ε₁ rises through zero with an ε₂ under 2, or under 5 if that zero is sharp. The strongest peak of energy loss can lie far higher. Over 8 eV ε₁ often grazes zero, so the plasmon can be many eV wide, and another zero could have counted. Its energy hasn't been tested against measurement."], "structure": {"origin_choice": 2, "cell": {"a": 4.331, "c": 11.24}, "sites": [["Y", "2c", 0.25, 0.25, 0.2288], ["Au", "2a", 0.75, 0.25, 0], ["Au", "2c", 0.25, 0.25, 0.6574], ["In", "2b", 0.75, 0.25, 0.5], ["Ga", "2c", 0.25, 0.25, 0.8747]], "relaxed_in": "r²SCAN", "starting_structure": "a calculated one from the Open Quantum Materials Database"}, "values": {"unscreened_plasma_energy_of_free_electrons_eV": 5.65, "polarisation_of_plasmon_and_onset": "none, as they are those of the mean ε", "lowest_plasmon_eV": 11.74, "interband_onset_eV": null, "reflectance_percent": {"450 nm": 47, "550 nm": 49, "633 nm": 53, "650 nm": 55}, "permittivity_at_633_nm": {"ε1": -3.3, "ε2": 14}, "dip_in_reflectance": {"wavelength_nm": 480, "reflectance_percent": 46}, "interband_ε2": {"0.5 eV": 55, "0.75 eV": 33, "1 eV": 21, "1.25 eV": 14, "1.5 eV": 15, "2 eV": 13, "3 eV": 14, "5 eV": 6.6}, "plasmonic_quality_−ε1/ε2_at_633_nm": 0.24, "colour_CIELAB": {"L*": 75, "a*": 3, "b*": 2, "C*": 4}, "sunlight_absorbed_by_an_opaque_piece_percent": 38, "daylight_through_a_10_nm_film_percent": 32, "width_of_hyperbolic_range_eV": 0.0, "absorption_of_a_small_sphere_in_water_um2_per_um3": {"400 to 700 nm": 19, "700 to 1350 nm": 6.5}, "mean_interband_ε2_from_800_to_2500_nm": 25}, "ground_state": {"method": "r²SCAN", "program": "dft", "energy_above_hull_meV_per_atom": 36, "magnetic_order": "none"}, "notes_on_the_results": {"notes": ["The free electrons' plasma energy is 5.65 eV (5.6 across c and 5.7 along c). The mean ε₁ first rises through zero at 2.50 eV, but with an ε₂ of 13 that is too damped to count as a plasmon. The lowest zero that is sharp, or has little loss, is the plasmon at 11.74 eV.", "The mean ε₂ of the transitions between bands is already over 1 at 0.3 eV, the lowest energy that is looked at, so no onset is given. A clear window, in which it stays under 1 just above the plasmon, is looked for only where the plasmon lies under 5 eV.", "At 633 nm, depending on the polarisation, it reflects 54% across c and 50% along c, a contrast of 5 points by the unrounded values.", "The absorption of a small sphere of it in water has no strong, clear peak between 0.5 and 5 eV, but rises to 78 μm² per μm³ by 5 eV. The sphere's plasmon needs ε₁ near −3.5 and a small ε₂.", "From 2.35 eV to 2.57 eV, ε₁ is negative for one polarisation and positive for another. But to count as hyperbolic it has to be larger in size than ε₂ in both, and no such range is 0.05 eV wide. Within that stretch it comes nearest at 2.45 eV, where ε is −1.1 + 13i across c and 0.88 + 12i along c."]}, "run_times": {"this_property": ["r²SCAN single point with independent-particle optics (10 atoms, 294 k-points, 147-point k-mesh for the optics, 149 bands, k·p interpolation between the k-points): 65 s on 4 vCPUs (AMD EPYC)."]}}